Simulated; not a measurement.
{"formula": "BaAgAuGa2", "space_group": "Imm2", "property": "electric field gradients and quadrupole couplings", "method": {"name": "r²SCAN", "program": "dft", "known_error": "These runs use's own PAW data, which differ from the ground state's."}, "notes": ["The gradients are for atoms at rest. Vzz is the tensor's principal value of largest size. A coupling is the size of eQVzz/h, for the isotope's tabulated quadrupole moment Q (Stone, IAEA, INDC(NDS)-0833, 2021). A site's number counts its element's sites in the structure's order.", "Spin–orbit coupling is left out, which can move the gradients at and beside Au. In our tests it moved some heavy elements' by next to nothing, and Bi's in Bi₂Se₃ by over half."], "caution": "Some of these results are doubtful; see the notes after them.", "structure": {"cell": {"a": 4.65, "b": 4.634, "c": 10.77}, "sites": [["Ba", "2a", 0, 0, 0], ["Ag", "2b", 0, 0.5, 0.2404], ["Au", "2a", 0, 0, 0.3863], ["Ga", "2a", 0, 0, 0.6294], ["Ga", "2b", 0, 0.5, 0.7544]], "relaxed_in": "r²SCAN", "starting_structure": "a calculated one from the Alexandria database"}, "values": {"sites": {"Ba": {"Vzz_1e21_V_per_m2": -3.94, "asymmetry": 0.07, "isotope": "137Ba", "quadrupole_coupling_size_MHz": 22.5, "highest_NQR_line_MHz": 11.3}, "Ag": {"Vzz_1e21_V_per_m2": 8.15, "asymmetry": 0.27}, "Au": {"Vzz_1e21_V_per_m2": 21.2, "asymmetry": 0.27, "Vzz_axis": "along b", "isotope": "197Au", "quadrupole_coupling_size_MHz": 280, "highest_NQR_line_MHz": 142}, "Ga1": {"Vzz_1e21_V_per_m2": -1.28, "asymmetry": 0.65, "isotope": "69Ga", "quadrupole_coupling_size_MHz": 5.31, "highest_NQR_line_MHz": 2.83}, "Ga2": {"Vzz_1e21_V_per_m2": 2.16, "asymmetry": 0.74, "isotope": "69Ga", "quadrupole_coupling_size_MHz": 8.93, "highest_NQR_line_MHz": 4.85}}}, "ground_state": {"method": "r²SCAN", "program": "dft", "energy_above_hull_meV_per_atom": 29, "magnetic_order": "none"}, "notes_on_the_results": {"notes": ["By Löwdin's projections in the DFT code, Au's d orbitals hold 9.65 electrons, and dxy + dx²−y² − (dxz + dyz)/2 − dz² is −0.05, with z along the axis of Vzz. These counts move charge from anions to cations, so they compare only between sites with like neighbours, and to about 0.03 electron. A positive imbalance makes Vzz more positive, but uneven p orbitals, which aren't counted, often outweigh it.", "The gradient at Au is less sure than the known error says. Those of linear gold(I) were 11 to 38% too small, and those of square-planar gold(III) up to 1.9 mm/s off, most of all where the measured one is near zero.", "At Ba, Ag, Ga1 and Ga2, a coarser mesh of k-points may change the gradient by up to a quarter, or by 0.04 × 10²¹ V/m² where it is small."]}, "run_times": {"this_property": ["r²SCAN single point with electric field gradients (5 atoms, 3,888 k-points): 64 s on 4 vCPUs (Intel Xeon).", "r²SCAN single point with electric field gradients on a coarser k-mesh as a check (5 atoms, 1,600 k-points): 32 s on 4 vCPUs (Intel Xeon).", "r²SCAN single point (5 atoms, 864 k-points): 55 s on 4 vCPUs (AMD EPYC).", "Together these used 10 vCPU-minutes."]}}